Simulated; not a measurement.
{"about": "The threshold displacement energy is the least kinetic energy that one atom of a crystal has to be given for a defect to be left behind. It decides which ions and electrons damage the crystal in plasma etching, ion implantation and electron microscopy, and it depends strongly on the direction of the kick. This record gathers one atom's thresholds in all the directions that were calculated, each of which has a record of its own. Simulators of implantation and radiation damage take the mean over directions. The damage may be among any of the crystal's elements, and not only the struck one.", "case": "O, bonded to 4 Al, in Al2O3 (corundum structure)", "method": "Born–Oppenheimer molecular dynamics in r²SCAN, in VASP (plane waves to 400 eV, the PAW files Al_GW, O_GW_new, the Γ point alone, no spin, and Gaussian smearing of 0.1 eV), in a cell of 190 atoms at the lattice constants of r²SCAN. One atom of the relaxed crystal is given the kick, and our own velocity Verlet integrator moves the atoms on VASP's forces. Friction on the half of the atoms that lie farthest from the kick stands in for the rest of the crystal. A trajectory ends once every atom is back on a site of its own element, though not necessarily its first one, or once the damage has stopped changing. What is left is then relaxed, and counts as damage if an atom is still out of place and the cell lies over 0.5 eV above the perfect one. The kick is raised in strides of 20%, or more while no atom gets far, and the first stride that leaves damage is halved. Where an atom first went over 1.8 bonds and came back, at under two thirds of the threshold, the kicks 9.5% on either side are tried too.", "limits": "The nuclei are classical and start at rest, with no thermal or zero-point motion, which would blur the threshold. The electrons stay in their lowest state without spin, so excited states and doping play no part. The cell as a whole is neutral, though a vacancy and an interstitial in it can take opposite charges. Damage counts as lasting if it's still there at the end, however small the barrier to its healing, so much of it may not survive at room temperature. A stronger kick doesn't always leave more damage, and a narrow window of damage can be missed between the kicks that were tried, or below them.", "tests_of_the_method": "The cell's size, the friction and the rules for ending a trajectory were tested without DFT, on 180 thresholds in eight classical models of Si, diamond, SiC, GaN, CdTe, quartz and MgO, against longer runs in cells of about 4,000 atoms with no friction, and with the damage relaxed in both. Of the thresholds for any damage, 60% were the same and 86% within 20%, but 8% differed by over a factor of 1.5, and those for a vacancy and an interstitial did about as well. In the same models a search in steps of 9.5% found a lower window of damage in a tenth of the cases, a median 30% lower. The PAW files' errors at short range are from two free atoms' energy in r²SCAN, in VASP at 400 eV, less that with all electrons, in PySCF. Of 24 relaxed vacancy–interstitial pairs that were drawn at random (in Al2O3, AlN, GaAs, Ge, MgO, Si3N4, SiC, SiGe, SiO2), and run for 0.5 ps at about 250 K, 24 lasted. ", "lab_check": "In oxides this method missed its check against measurements. It sets r²SCAN's least threshold for a vacancy and an interstitial, over 10 to 16 directions, against one study's least threshold for each atom, as measured by irradiation with electrons: Al in Al2O3, 16.4 against 18 eV (−9%, Radiation Effects 74, 181 (1983)); O in Al2O3, 21.6 against 76 eV (−72%, Radiation Effects 74, 181 (1983)); O in MgO, 19.7 against 49 eV (−60%, J. Chem. Phys. 90, 807 (1989)). Other measurements for O in Al2O3 run from 40 to 90 eV. The median error is 60%, against a pass mark of 25%. Of the 3 pairs whose measured values differ by a factor of 1.5 or more, 3 are in the right order, against a mark of 80%, and the error in their log ratios is 81% of those ratios' size, against a mark of 50%. That is 3 of the 6 atoms that were planned, and the rest were left out for their cost and their little use in chips. Our damage may be among any element and has to last only a picosecond or less, whereas a measurement is put down to one element, and sees only defects that last far longer. The cause of the miss isn't known. These lowest pairs were each run for 0.5 ps at about 280 K and at 890 K. That of O in Al2O3 healed in one of its two runs, but the next lowest, at 23.7 eV, lasted, as did the other two.", "crystal_in_r²SCAN": {"name": "Al2O3 (corundum structure)", "axes_in_which_directions_are_indexed_Å": {"a": [4.753, 0.0, 0.0], "b": [-2.376, 4.116, 0.0], "c": [0.0, 0.0, 12.973]}, "volume_per_atom_Å³": 8.46, "masses_Da": {"Al": 26.98, "O": 16.0}, "shortest_distance_between_the_supercell's_images_Å": 12.7, "the_struck_atom's_bonds_Å": {"Al": [1.85, 1.85, 1.97, 1.97]}, "the_struck_atom's_Bader_charge": -1.68, "mean_Bader_charges": {"Al": 2.52, "O": -1.68}}, "threshold_in_r²SCAN_for_any_lasting_damage": {"least_found": {"eV": 21.6, "direction": "about 3° off [−1 0 1 0], 48° from pointing at a bonded neighbour"}, "mean_over_random_directions": {"eV": 32.0, "standard_error_eV": 3.3, "standard_error_as_percent": 10, "directions": 6}}, "threshold_in_r²SCAN_for_a_vacancy_and_an_interstitial": {"least_found": {"eV": 21.6, "direction": "about 3° off [−1 0 1 0], 48° from pointing at a bonded neighbour"}, "mean_over_random_directions": {"eV": 32.0, "standard_error_eV": 3.3, "standard_error_as_percent": 10, "directions": 6}}, "by_direction_in_r²SCAN": [{"direction": "about 3° off [0 0 0 1], 49° from pointing at a bonded neighbour", "unit_vector": [0.026, -0.046, 0.999], "for_any_lasting_damage_eV": 34.2, "for_a_vacancy_and_an_interstitial_eV": 34.2}, {"direction": "about 3° off [1 1 −2 0], 24° from pointing at a bonded neighbour", "unit_vector": [0.515, 0.856, -0.049], "for_any_lasting_damage_eV": 41.0, "for_a_vacancy_and_an_interstitial_eV": 41.0}, {"direction": "about 3° off [1 0 −1 0], 39° from pointing at a bonded neighbour", "unit_vector": [0.87, 0.491, 0.051], "for_any_lasting_damage_eV": 37.4, "for_a_vacancy_and_an_interstitial_eV": 37.4, "notes_on_the_results": {"doubts": ["The damage at 39.1 eV lies in a narrow window, since the next stronger kick that was tried, 42.8 eV, left none."]}}, {"direction": "about 3° off [−1 0 1 0], 48° from pointing at a bonded neighbour", "unit_vector": [-0.891, -0.454, 0.006], "for_any_lasting_damage_eV": 21.6, "for_a_vacancy_and_an_interstitial_eV": 21.6, "doubts": ["Some of these results are doubtful; see the notes after them."], "notes_on_the_results": {"doubts": ["In one r²SCAN trajectory at about 290 K, the relaxed damage from the kick of 22.6 eV healed after 0.24 ps."]}}, {"direction": "about 3° off the line of one of its bonds, towards that neighbour, 3° from pointing at a bonded neighbour", "unit_vector": [0.47, 0.729, -0.497], "for_any_lasting_damage_eV": 41.0, "for_a_vacancy_and_an_interstitial_eV": 41.0, "note": "The site that is emptied is one of Al."}, {"direction": "about 3° off the line of one of its bonds, away from that neighbour, 45° from pointing at a bonded neighbour", "unit_vector": [-0.505, -0.708, 0.493], "for_any_lasting_damage_eV": 34.2, "for_a_vacancy_and_an_interstitial_eV": 34.2}, {"direction": "random direction 1, along [−0.2 −0.8 1 −0.17], 61° from pointing at a bonded neighbour", "unit_vector": [-0.184, -0.942, -0.282], "for_any_lasting_damage_eV": 23.7, "for_a_vacancy_and_an_interstitial_eV": 23.7}, {"direction": "random direction 2, along [0.96 −1 0.04 0.74], 29° from pointing at a bonded neighbour", "unit_vector": [0.548, -0.341, 0.764], "for_any_lasting_damage_eV": 44.8, "for_a_vacancy_and_an_interstitial_eV": 44.8}, {"direction": "random direction 3, along [1 −0.64 −0.36 −0.5], 54° from pointing at a bonded neighbour", "unit_vector": [0.736, -0.115, -0.668], "for_any_lasting_damage_eV": 31.1, "for_a_vacancy_and_an_interstitial_eV": 31.1}, {"direction": "random direction 4, along [−0.57 1 −0.43 −0.25], 48° from pointing at a bonded neighbour", "unit_vector": [-0.52, 0.747, -0.414], "for_any_lasting_damage_eV": 31.1, "for_a_vacancy_and_an_interstitial_eV": 31.1}, {"direction": "random direction 5, along [−0.77 −0.23 1 0.05], 53° from pointing at a bonded neighbour", "unit_vector": [-0.734, -0.672, 0.094], "for_any_lasting_damage_eV": 23.7, "for_a_vacancy_and_an_interstitial_eV": 23.7}, {"direction": "random direction 6, along [−0.23 1 −0.77 0.51], 55° from pointing at a bonded neighbour", "unit_vector": [-0.164, 0.729, 0.664], "for_any_lasting_damage_eV": 37.4, "for_a_vacancy_and_an_interstitial_eV": 37.4}], "structures": {"about": "Lengths are in Å, positions are Cartesian, and atoms are counted from 0.", "primitive_cell": {"symbols": ["Al", "Al", "Al", "Al", "O", "O", "O", "O", "O", "O"], "cell": [[2.3763, 1.3719, 4.3244], [-2.3763, 1.3719, 4.3244], [0.0, -2.7439, 4.3244]], "positions": [[0.0, 0.0, 8.4078], [0.0, 0.0, 4.5653], [0.0, 0.0, 11.0518], [0.0, 0.0, 1.9213], [-0.9205, -1.3719, 5.4054], [0.9205, 1.3719, 7.5676], [1.6484, -0.1112, 5.4054], [-1.6484, 0.1112, 7.5676], [-0.7279, 1.4831, 5.4054], [0.7279, -1.4831, 7.5676]]}, "struck_atom_of_the_primitive_cell": 4, "supercell_in_primitive_vectors": [[2, -3, 0], [-3, 0, 2], [0, 2, -3]], "struck_atom_of_the_supercell": {"number": 4, "starts_at": [-5.671, -4.116, -3.243]}}, "run_times": ["a leg of a r²SCAN trajectory in VASP, 183 runs (190 atoms): 175 to 7,813 s each on 32 vCPUs (AMD EPYC, Intel Xeon).", "r²SCAN relaxation after a trajectory, in VASP, 21 runs (190 atoms): 427 to 1,611 s each on 32 vCPUs (AMD EPYC, Intel Xeon)."]}